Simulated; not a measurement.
{"formula": "Ir2PtB2", "space_group": "I4/mmm", "property": "Bader charges", "method": {"name": "r²SCAN, with Bader's analysis of the density", "program": "our DFT code", "known_error": "In our tests on over 100 crystals, our DFT code's and VASP's mean charges of an element differed by 0.01 e in the median, and by about 0.3 e at most, in perchlorates, where our DFT code's match a calculation with all the electrons."}, "notes": ["A Bader charge is not an oxidation state: in a salt it's usually smaller, and in an alloy it also counts how the atoms share the space.", "Our own script averages the atoms' charges, and gives any maximum of the density on a bond between two like atoms of a non-metal or metalloid to those atoms.", "Electrons between the atoms, as in an electride, count as an atom's unless the density has a maximum there.", "The values leave out spin–orbit coupling."], "values": {"mean_charges_e": {"Ir": -0.31, "Pt": -0.32, "B": 0.47}, "mean_basin_volumes_Å3": {"Ir": 15.4, "Pt": 16.9, "B": 5.2}}, "structure": {"cell": {"a": 2.843, "c": 14.392}, "sites": [["Ir", "4e", 0, 0, 0.3588], ["Pt", "2a", 0, 0, 0], ["B", "4d", 0, 0.5, 0.25]], "relaxed_in": "r²SCAN", "starting_structure": "a calculated one from the Alexandria database"}, "ground_state": {"method": "r²SCAN", "program": "our DFT code", "energy_above_hull_meV_per_atom": 64, "magnetic_order": "none"}, "run_times": {"this_property": ["Our DFT code, r²SCAN single point with Bader charges (5 atoms, 1,600 k-points): 13 s on 4 vCPUs (AMD EPYC)."]}}